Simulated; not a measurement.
{"material": "amorphous Zr₂Al₂O₇", "defect": "interstitial C", "method": "These results are calculated by density functional theory, in the hybrid HSE06 unless a key names another functional. The film is modelled by 6 periodic cells, with no surface, which were chosen from 8 for a low energy and a wide gap. First the learned potential PET-MAD-S 1.6 quenched them from the melt at about 60 K/ps, with springs to keep hot anions from pairing. r²SCAN then aged each by keeping whichever of over 100 local disturbances lowered it, and r²SCAN+rVV10 relaxed it to zero stress. Plain r²SCAN then relaxed its atoms once more. Each site is a random hollow of a cell. The film only relaxes about the defect, and isn't melted or annealed with it, so an impurity that was there during growth may be bonded otherwise. The search can move the defect by a bond or more, and to another place at each charge. Our plane-wave PAW DFT code relaxed each charge at fixed volume and spin, first in r²SCAN (500 eV) from distorted starts and from the neighbouring charges' structures, and then in HSE06 (450 eV) from the best of those, at Γ. Spin–orbit coupling and zero-point motion are left out. Charged cells have Kumagai and Oba's correction, and vertical levels that of Gake et al., both in our own code, with the film's dielectric constants from perturbation theory in r²SCAN, at Γ in one to three of its cells.", "known_error": "In our tests, mostly on vacancies, H and main-group guests in oxides and nitrides, a site's thermodynamic level in HSE06 moved by 0.05 eV in VASP at the same structures (root mean square), by 0.2 in a cell four times as large, and by 0.2 with 60% more starts, which moved a mean of six sites by 0.1. Most hardly moved, and a few by 1 eV or more. Those starts moved HSE06's vertical levels by 0.4 eV, and formation energies in both HSE06 and r²SCAN by 0.2, apart from two sites in Si₃N₄. Where we compared them, HSE06's gaps of such cells lay from about 1.5 eV under measured ones (SiO₂ and AlN) to about 1 over (Nb₂O₅), so whether a level near an edge is in a real film's gap isn't settled.", "check_against_measurements": "In HSE06, eleven vertical levels in amorphous oxides were 0.9 eV from measured absorption, photoemission and detrapping energies (root mean square), which misses our bar of 0.6, though an absorption also has the attraction that these leave out. The error in a change was 1.2 eV, against 2.1 for predicting none. HSE06's thermodynamic levels in two silicate glasses failed against redox potentials in melts: under 80% of pairs were in order, and changes were worse than predicting none. A melt compensates each charge and these cells don't, and the errors follow the defect's charge, by about 1 eV for each unit.", "definitions": "A level is the Fermi level at which two relaxed charges are equal in energy, whatever barrier lies between them. A vertical level keeps the atoms of its first charge, and has no attraction between electron and hole. Each method's edges are its own highest filled and lowest empty levels of the same cell with nothing added. They can be tail states, and they and the film's own traps can lie on the miscoordinated atoms that a fast quench leaves. U is the level at which a charge gains an electron less that at which it loses one. It is given only at sites where every carrier is on or beside the defect, and the spin on the C changes in both steps with no bond between anions made or broken, so its mean needn't be the difference of the mean levels. A carrier counts as spread if under about half of it lies in a sphere of 15 atoms' volume. So small a cell can't hold a shallow, hydrogen-like state. A state with no unpaired electron is spin-restricted. Each method has its own state of each charge, which is the lowest that it found, except that one with a spread carrier has to be 0.7 eV lower to count, and one with a carrier trapped elsewhere 0.5 eV. Charges that weren't tried can be lower, as the film itself can trap further carriers. A bond is any contact within 0.45 Å of the covalent radii's sum that no third atom bridges at over 80°. Formation energies have the Fermi level at the method's own valence edge, and exchange atoms with graphite. They leave out what the glass itself gained, where undoing the defect shows a gain. If the C held all the change, its formal valence would be the charge. An atom's spin or share is that in its Voronoi cell.", "charges_tried": ["+4", "+3", "+2", "+1", "0", "−1", "−2", "−3", "−4"], "site": "5 of 6", "place_angstrom": [5.81, 5.86, 6.6], "the_host_cells_atoms_by_number_of_bonds_in_r2scan": {"Al": {"4": 6, "5": 8, "6": 6}, "O": {"2": 1, "3": 45, "4": 22, "5": 2}, "Zr": {"5": 1, "6": 5, "7": 12, "8": 2}}, "structure_before_relaxing_made_from_the_r2scan_host": {"lattice_angstrom": [[10.869, -0.009, 0.049], [-0.009, 10.993, -0.006], [0.049, -0.006, 10.431]], "positions_angstrom": {"Al1": [4.54, 2.2, 2.85], "Al2": [7.23, 6.58, 1.4], "Al3": [8.77, 4.85, 7.53], "Al4": [7.01, 7.08, 8.87], "Al5": [2.07, 6.8, 0.19], "Al6": [7.71, 7.57, 6.02], "Al7": [2.4, 2.73, 5.15], "Al8": [10.61, 6.17, 1.85], "Al9": [3.78, 3.19, 8.09], "Al10": [0.81, 1.35, 6.95], "Al11": [2.2, 9.69, 9.17], "Al12": [6.32, 4.21, 2.94], "Al13": [1.89, 7.08, 7.37], "Al14": [0.9, 4.27, 7.18], "Al15": [6.48, 4.08, 9.86], "Al16": [10.73, 0.27, 9.33], "Al17": [2.63, 1.6, 0.32], "Al18": [9.0, 5.16, 4.29], "Al19": [6.86, 0.26, 3.56], "Al20": [4.09, 6.06, 8.89], "O21": [10.3, 10.08, 3.22], "O22": [1.22, 5.75, 6.29], "O23": [7.69, 0.36, 1.95], "O24": [5.91, 7.18, 5.48], "O25": [10.47, 1.78, 8.33], "O26": [1.42, 1.98, 3.73], "O27": [4.53, 3.98, 2.56], "O28": [4.63, 10.39, 7.67], "O29": [9.18, 8.86, 5.87], "O30": [0.25, 7.78, 7.9], "O31": [10.21, 2.39, 2.43], "O32": [8.55, 1.32, 4.14], "O33": [1.42, 8.1, 5.55], "O34": [4.32, 8.1, 2.23], "O35": [5.29, 10.44, 3.0], "O36": [7.63, 3.9, 8.44], "O37": [5.32, 7.36, 8.68], "O38": [1.88, 6.07, 2.02], "O39": [0.51, 9.73, 10.02], "O40": [10.82, 4.63, 1.04], "O41": [3.54, 6.63, 4.18], "O42": [6.42, 0.64, 5.35], "O43": [9.19, 2.91, 10.43], "O44": [3.74, 6.48, 6.97], "O45": [0.26, 7.19, 0.34], "O46": [8.87, 6.48, 2.0], "O47": [2.47, 8.55, 0.35], "O48": [7.41, 9.53, 4.18], "O49": [6.85, 8.86, 7.02], "O50": [2.08, 10.28, 2.38], "O51": [0.95, 1.31, 10.34], "O52": [6.52, 2.17, 9.91], "O53": [3.2, 10.86, 10.04], "O54": [3.78, 2.18, 9.52], "O55": [10.35, 4.6, 8.26], "O56": [3.42, 3.81, 6.41], "O57": [3.84, 1.22, 1.6], "O58": [3.95, 1.98, 4.45], "O59": [6.32, 2.14, 3.16], "O60": [8.75, 4.31, 5.85], "O61": [2.49, 1.23, 6.31], "O62": [0.74, 2.95, 6.05], "O63": [5.01, 1.94, 7.36], "O64": [8.09, 3.92, 3.42], "O65": [10.67, 5.2, 3.64], "O66": [2.02, 3.2, 0.94], "O67": [2.32, 4.39, 4.16], "O68": [6.96, 5.92, 10.2], "O69": [0.12, 7.64, 2.97], "O70": [9.61, 9.98, 8.11], "O71": [7.2, 0.06, 8.56], "O72": [9.12, 0.4, 10.19], "O73": [4.91, 4.48, 8.81], "O74": [3.83, 6.16, 0.27], "O75": [8.26, 1.65, 6.8], "O76": [1.89, 3.52, 8.45], "O77": [9.44, 9.06, 1.13], "O78": [2.25, 6.23, 8.94], "O79": [1.17, 10.76, 7.96], "O80": [8.04, 6.51, 7.5], "O81": [5.61, 10.26, 0.19], "O82": [6.89, 3.91, 1.23], "O83": [6.0, 4.2, 4.88], "O84": [10.73, 0.31, 5.83], "O85": [6.07, 6.02, 2.65], "O86": [2.76, 8.61, 7.89], "O87": [4.41, 9.47, 5.24], "O88": [7.09, 8.33, 1.95], "O89": [8.47, 6.82, 4.56], "O90": [7.97, 8.31, 9.63], "Zr91": [5.14, 0.71, 9.17], "Zr92": [10.55, 0.92, 3.88], "Zr93": [4.37, 0.57, 5.95], "Zr94": [3.9, 10.02, 1.46], "Zr95": [7.96, 10.5, 6.7], "Zr96": [8.28, 1.89, 8.83], "Zr97": [4.37, 5.26, 5.45], "Zr98": [0.68, 9.19, 1.63], "Zr99": [0.15, 9.37, 6.51], "Zr100": [9.99, 8.29, 9.5], "Zr101": [1.05, 3.66, 2.59], "Zr102": [7.61, 10.09, 0.36], "Zr103": [0.35, 3.29, 9.92], "Zr104": [8.88, 8.44, 3.13], "Zr105": [4.71, 8.46, 6.99], "Zr106": [7.42, 2.65, 5.23], "Zr107": [8.27, 2.4, 1.75], "Zr108": [3.98, 5.94, 2.19], "Zr109": [5.53, 8.5, 3.76], "Zr110": [1.43, 6.46, 4.34], "C111": [5.81, 5.86, 6.6]}}, "gap_in_hse06_ev": 4.98, "gap_in_r2scan_ev": 3.8, "levels": [{"charges": "+4/+3", "above_valence_edge_in_hse06_ev": 3.51, "below_conduction_edge_in_hse06_ev": 1.47, "above_valence_edge_in_r2scan_ev": 2.53}, {"charges": "+3/+2", "above_valence_edge_in_hse06_ev": 1.74, "below_conduction_edge_in_hse06_ev": 3.24, "above_valence_edge_in_r2scan_ev": 1.02}, {"charges": "+2/+1", "above_valence_edge_in_hse06_ev": 3.23, "below_conduction_edge_in_hse06_ev": 1.75, "above_valence_edge_in_r2scan_ev": 2.2}, {"charges": "+1/0", "above_valence_edge_in_hse06_ev": 3.28, "below_conduction_edge_in_hse06_ev": 1.7, "above_valence_edge_in_r2scan_ev": 2.43}, {"charges": "0/−1", "above_valence_edge_in_hse06_ev": 3.52, "below_conduction_edge_in_hse06_ev": 1.45, "above_valence_edge_in_r2scan_ev": 2.53, "notes_on_hse06": ["Here neither charge is the lowest anywhere in the gap."]}, {"charges": "−1/−2", "above_valence_edge_in_hse06_ev": 2.92, "below_conduction_edge_in_hse06_ev": 2.05, "above_valence_edge_in_r2scan_ev": 2.22}, {"charges": "−2/−3", "above_valence_edge_in_hse06_ev": 4.85, "below_conduction_edge_in_hse06_ev": 0.13, "above_valence_edge_in_r2scan_ev": 3.82}, {"charges": "−3/−4", "above_valence_edge_in_hse06_ev": 3.24, "below_conduction_edge_in_hse06_ev": 1.73, "above_valence_edge_in_r2scan_ev": 2.46}, {"charges": "+4/+2", "above_valence_edge_in_hse06_ev": 2.62, "below_conduction_edge_in_hse06_ev": 2.35, "above_valence_edge_in_r2scan_ev": 1.77}, {"charges": "0/−2", "above_valence_edge_in_hse06_ev": 3.22, "below_conduction_edge_in_hse06_ev": 1.75, "above_valence_edge_in_r2scan_ev": 2.38}, {"charges": "−2/−4", "above_valence_edge_in_hse06_ev": 4.05, "below_conduction_edge_in_hse06_ev": 0.93, "above_valence_edge_in_r2scan_ev": 3.14}, {"charges": "+1/−2", "above_valence_edge_in_hse06_ev": 3.24, "below_conduction_edge_in_hse06_ev": 1.74, "above_valence_edge_in_r2scan_ev": 2.39}], "vertical_levels": [{"from_charge": "+3", "to_charge": "+4", "above_valence_edge_in_hse06_ev": 0.16, "below_conduction_edge_in_hse06_ev": 4.82}, {"from_charge": "+3", "to_charge": "+2", "above_valence_edge_in_hse06_ev": 3.6, "below_conduction_edge_in_hse06_ev": 1.37}, {"from_charge": "+2", "to_charge": "+3", "above_valence_edge_in_hse06_ev": -0.55, "below_conduction_edge_in_hse06_ev": 5.53, "notes_on_hse06": ["Here it lies within the valence band."]}, {"from_charge": "+1", "to_charge": "+2", "above_valence_edge_in_hse06_ev": 1.42, "below_conduction_edge_in_hse06_ev": 3.56}, {"from_charge": "+1", "to_charge": "0", "above_valence_edge_in_hse06_ev": 4.38, "below_conduction_edge_in_hse06_ev": 0.6}, {"from_charge": "0", "to_charge": "+1", "above_valence_edge_in_hse06_ev": 2.08, "below_conduction_edge_in_hse06_ev": 2.9}, {"from_charge": "−1", "to_charge": "0", "above_valence_edge_in_hse06_ev": 1.29, "below_conduction_edge_in_hse06_ev": 3.69}, {"from_charge": "−1", "to_charge": "−2", "above_valence_edge_in_hse06_ev": 4.14, "below_conduction_edge_in_hse06_ev": 0.83}, {"from_charge": "−2", "to_charge": "−1", "above_valence_edge_in_hse06_ev": 1.73, "below_conduction_edge_in_hse06_ev": 3.25}, {"from_charge": "−3", "to_charge": "−2", "above_valence_edge_in_hse06_ev": 1.53, "below_conduction_edge_in_hse06_ev": 3.44}, {"from_charge": "−3", "to_charge": "−4", "above_valence_edge_in_hse06_ev": 4.59, "below_conduction_edge_in_hse06_ev": 0.39}, {"from_charge": "−4", "to_charge": "−3", "above_valence_edge_in_hse06_ev": 2.24, "below_conduction_edge_in_hse06_ev": 2.74}], "u_by_charge_in_hse06_ev": {"+3": -1.77, "+2": 1.49, "+1": 0.05, "0": 0.25, "−1": -0.6, "−2": 1.93, "−3": -1.61}, "states_in_hse06": [{"charge": "+4", "unpaired_electrons": 0, "lowest_of_the_charges_tried_at_fermi_levels": "below 2.62 eV", "formation_energy_in_r2scan_ev": -3.21, "correction_included_in_hse06_ev": 1.66, "bonds_of_the_added_C": "O at 1.26, O at 1.26, O at 1.28 Å", "other_minima": [{"uncorrected_energy_over_this_in_hse06_ev": 0.8, "unpaired_electrons": 0}], "unpaired_electrons_tried_in_either_method": [0], "starts": {"HSE06": 2, "r²SCAN": 14}, "largest_force_ev_per_angstrom": 0.008, "relaxed_positions_of_atoms_that_moved_over_0.15_angstrom": {"Al1": [4.44, 2.35, 2.95], "Al2": [7.29, 6.71, 1.35], "Al5": [2.03, 6.65, 0.2], "Al6": [8.23, 7.69, 6.17], "Al7": [2.23, 2.59, 5.16], "Al10": [0.63, 1.29, 6.93], "Al11": [2.35, 9.49, 9.43], "Al12": [6.25, 4.24, 2.55], "Al15": [6.47, 4.03, 9.7], "Al16": [10.88, 0.29, 9.44], "Al18": [8.91, 5.47, 4.16], "Al19": [6.96, 0.54, 3.45], "O21": [10.48, 10.13, 3.29], "O23": [7.8, 0.55, 1.8], "O24": [5.22, 6.73, 4.93], "O27": [4.46, 4.17, 2.8], "O29": [9.46, 7.26, 4.87], "O32": [8.49, 1.5, 4.06], "O34": [4.53, 8.23, 2.48], "O35": [5.49, 10.58, 3.0], "O37": [5.43, 7.31, 8.51], "O38": [1.79, 5.86, 1.83], "O39": [0.68, 9.71, 10.07], "O40": [10.58, 4.53, 1.01], "O41": [2.97, 6.62, 4.06], "O42": [6.35, 0.77, 5.25], "O43": [9.21, 2.45, 10.41], "O45": [0.18, 7.11, 0.24], "O46": [8.84, 6.5, 2.24], "O47": [2.5, 8.41, 0.5], "O48": [7.76, 9.85, 4.14], "O49": [6.66, 8.6, 6.12], "O50": [2.27, 10.25, 2.46], "O52": [6.52, 2.11, 9.63], "O56": [3.09, 3.7, 6.54], "O58": [3.91, 2.11, 4.57], "O59": [6.25, 2.34, 3.18], "O60": [8.75, 4.45, 5.73], "O61": [2.27, 0.99, 6.16], "O62": [0.62, 2.86, 6.06], "O63": [4.78, 1.89, 7.36], "O64": [7.91, 4.13, 3.39], "O67": [2.12, 4.29, 4.28], "O69": [0.22, 7.67, 2.81], "O70": [9.09, 9.15, 6.75], "O71": [7.17, 0.12, 8.06], "O72": [9.21, -0.35, 9.62], "O75": [8.33, 1.86, 6.61], "O76": [1.85, 3.39, 8.56], "O77": [9.57, 9.1, 1.21], "O79": [0.9, 10.69, 7.9], "O82": [6.86, 3.74, 1.01], "O83": [5.92, 4.7, 5.26], "O84": [10.38, 0.29, 5.85], "O85": [6.07, 6.0, 2.38], "O88": [7.22, 8.44, 2.01], "O89": [7.34, 6.39, 4.75], "Zr94": [4.04, 10.1, 1.57], "Zr95": [7.9, 10.82, 6.26], "Zr96": [8.26, 1.84, 8.66], "Zr97": [3.63, 5.19, 5.39], "Zr98": [0.86, 9.24, 1.68], "Zr102": [7.66, 9.99, 0.48], "Zr104": [9.08, 8.55, 3.11], "Zr106": [7.48, 2.89, 5.14], "Zr107": [8.35, 2.53, 1.77], "Zr108": [3.98, 6.24, 2.23], "Zr109": [5.79, 8.84, 3.96], "Zr110": [1.04, 6.54, 4.43], "C111": [6.19, 5.93, 4.99]}}, {"charge": "+3", "unpaired_electrons": 1, "carriers": "on or beside the defect", "formation_energy_in_r2scan_ev": -0.68, "correction_included_in_hse06_ev": 1.13, "bonds_of_the_added_C": "O at 1.30, O at 1.31, O at 1.36, Zr at 2.34 Å", "atoms_with_most_spin": [{"atom": "C111", "spin": 0.45}, {"atom": "Zr97", "spin": 0.14, "from_the_added_atom_angstrom": 2.3, "bonds": "O at 1.94, O at 1.96, O at 2.13, O at 2.16, O at 2.18, O at 2.27, C at 2.34 Å"}, {"atom": "O44", "spin": 0.12, "from_the_added_atom_angstrom": 1.3, "bonds": "C at 1.31, Al at 1.93, Zr at 2.18 Å"}, {"atom": "O24", "spin": 0.11, "from_the_added_atom_angstrom": 1.3, "bonds": "C at 1.30, Zr at 2.19, Zr at 2.38 Å"}], "other_minima": [{"uncorrected_energy_over_this_in_hse06_ev": 0.12, "unpaired_electrons": 1}, {"uncorrected_energy_over_this_in_hse06_ev": 0.2, "unpaired_electrons": 1, "carriers": "some trapped elsewhere in the film"}], "unpaired_electrons_tried_in_either_method": [1], "starts": {"HSE06": 3, "r²SCAN": 24}, "largest_force_ev_per_angstrom": 0.028, "relaxed_positions_of_atoms_that_moved_over_0.15_angstrom": {"Al3": [8.91, 4.81, 7.55], "Al5": [2.09, 6.89, -0.07], "Al6": [8.18, 7.62, 6.15], "Al7": [2.09, 2.47, 5.12], "Al9": [3.74, 3.2, 8.24], "Al14": [1.1, 4.2, 7.22], "Al19": [6.88, 0.42, 3.53], "Al20": [4.24, 6.0, 9.01], "O24": [5.44, 7.22, 5.29], "O26": [1.33, 1.82, 3.66], "O27": [4.44, 4.03, 2.75], "O29": [9.4, 8.79, 5.54], "O34": [4.31, 8.13, 2.41], "O37": [5.39, 7.23, 8.49], "O38": [1.95, 5.99, 2.32], "O41": [3.56, 6.3, 4.38], "O42": [6.38, 0.79, 5.33], "O43": [9.2, 2.75, 10.43], "O44": [3.67, 6.83, 6.56], "O48": [7.5, 9.74, 4.16], "O49": [6.95, 8.77, 6.74], "O50": [2.12, 10.12, 2.41], "O54": [3.89, 2.23, 9.69], "O56": [3.15, 3.81, 6.6], "O57": [3.72, 1.18, 1.7], "O58": [3.9, 2.18, 4.52], "O61": [2.37, 1.04, 6.19], "O62": [0.66, 2.86, 6.15], "O63": [4.88, 2.0, 7.41], "O67": [2.12, 4.16, 4.24], "O70": [9.49, 9.71, 7.86], "O71": [7.12, 0.14, 8.23], "O72": [9.08, 0.11, 10.0], "O75": [8.4, 1.69, 6.73], "O76": [1.91, 3.43, 8.62], "O78": [2.46, 6.23, 8.73], "O80": [8.29, 6.53, 7.59], "O87": [4.53, 9.62, 5.3], "O89": [8.26, 6.83, 4.58], "Zr95": [8.0, 10.59, 6.5], "Zr97": [4.11, 4.28, 4.98], "Zr102": [7.61, 9.99, 0.5], "Zr105": [4.78, 8.65, 7.07], "Zr108": [4.0, 6.1, 2.19], "Zr109": [5.68, 8.77, 3.76], "Zr110": [1.3, 6.35, 4.37], "C111": [4.34, 6.56, 5.47]}}, {"charge": "+2", "unpaired_electrons": 0, "carriers": "on or beside the defect", "lowest_of_the_charges_tried_at_fermi_levels": "above 2.62 eV and below 3.23 eV", "formation_energy_in_r2scan_ev": 0.34, "correction_included_in_hse06_ev": 0.55, "bonds_of_the_added_C": "O at 1.29, O at 1.30, Zr at 2.22 Å", "other_minima": [{"uncorrected_energy_over_this_in_hse06_ev": 0.28, "unpaired_electrons": 0}], "unpaired_electrons_tried_in_either_method": [0, 2], "starts": {"HSE06": 3, "r²SCAN": 36}, "largest_force_ev_per_angstrom": 0.014, "relaxed_positions_of_atoms_that_moved_over_0.15_angstrom": {"Al6": [8.15, 7.64, 6.15], "Al7": [2.11, 2.5, 5.12], "Al14": [1.08, 4.2, 7.18], "Al18": [8.93, 5.24, 4.17], "Al20": [4.2, 6.06, 9.03], "O24": [5.54, 7.18, 5.53], "O26": [1.32, 1.82, 3.67], "O27": [4.45, 4.03, 2.71], "O28": [4.55, 10.54, 7.72], "O29": [9.39, 8.8, 5.58], "O34": [4.34, 8.17, 2.41], "O37": [5.4, 7.29, 8.54], "O41": [3.4, 6.28, 4.16], "O42": [6.37, 0.8, 5.33], "O44": [3.76, 6.81, 6.69], "O48": [7.48, 9.71, 4.18], "O49": [6.97, 8.82, 6.79], "O56": [3.12, 3.77, 6.53], "O58": [3.88, 2.18, 4.5], "O61": [2.36, 1.05, 6.18], "O62": [0.64, 2.86, 6.12], "O63": [4.9, 2.03, 7.4], "O67": [2.07, 4.17, 4.18], "O70": [9.51, 9.77, 7.89], "O71": [7.11, 0.16, 8.24], "O72": [9.05, 0.15, 10.03], "O75": [8.38, 1.72, 6.73], "O78": [2.41, 6.24, 8.85], "O80": [8.26, 6.54, 7.58], "O83": [6.04, 4.08, 4.8], "O87": [4.52, 9.61, 5.32], "O89": [8.27, 6.84, 4.59], "Zr95": [8.04, 10.6, 6.52], "Zr97": [4.08, 4.4, 4.93], "Zr101": [0.9, 3.58, 2.56], "Zr102": [7.61, 9.99, 0.51], "Zr105": [4.77, 8.69, 7.12], "Zr108": [4.02, 6.11, 2.22], "Zr109": [5.63, 8.73, 3.82], "C111": [4.65, 6.32, 5.89]}}, {"charge": "+1", "unpaired_electrons": 1, "carriers": "on or beside the defect", "lowest_of_the_charges_tried_at_fermi_levels": "above 3.23 eV and below 3.24 eV", "formation_energy_in_r2scan_ev": 2.54, "correction_included_in_hse06_ev": 0.17, "bonds_of_the_added_C": "O at 1.31, O at 1.35, Al at 2.01 Å", "atoms_with_most_spin": [{"atom": "C111", "spin": 0.42}, {"atom": "Zr109", "spin": 0.18, "from_the_added_atom_angstrom": 2.4, "bonds": "O at 2.00, O at 2.05, O at 2.08, O at 2.18, O at 2.26, O at 2.32 Å"}, {"atom": "O89", "spin": 0.16, "from_the_added_atom_angstrom": 1.3, "bonds": "C at 1.31, Al at 1.86, Al at 2.00 Å"}], "unpaired_electrons_tried_in_either_method": [1], "starts": {"HSE06": 2, "r²SCAN": 34}, "largest_force_ev_per_angstrom": 0.013, "relaxed_positions_of_atoms_that_moved_over_0.15_angstrom": {"Al1": [4.65, 2.45, 2.96], "Al2": [7.35, 6.94, 0.99], "Al3": [8.94, 4.87, 7.57], "Al4": [7.01, 7.16, 8.68], "Al5": [1.98, 6.56, 0.18], "Al6": [8.25, 7.68, 6.21], "Al7": [2.24, 2.66, 5.17], "Al11": [2.46, 9.35, 9.47], "Al12": [6.55, 4.75, 2.72], "Al14": [1.08, 4.26, 7.25], "Al16": [10.98, 0.19, 9.35], "Al18": [8.98, 5.33, 4.36], "Al19": [7.01, 0.4, 3.54], "O21": [10.46, 9.93, 3.43], "O23": [7.86, 0.44, 1.83], "O24": [5.52, 6.97, 5.18], "O27": [4.76, 4.33, 3.0], "O28": [5.14, 10.37, 7.48], "O29": [9.4, 7.12, 4.88], "O30": [0.23, 8.01, 7.86], "O34": [4.36, 8.3, 2.35], "O35": [5.46, 10.58, 3.01], "O38": [1.8, 5.86, 1.93], "O39": [0.79, 9.63, 10.02], "O40": [10.63, 4.55, 0.99], "O41": [3.26, 6.54, 4.09], "O43": [9.2, 2.39, 10.48], "O47": [2.52, 8.29, 0.5], "O48": [7.6, 9.73, 4.24], "O49": [6.82, 8.47, 7.16], "O50": [2.14, 10.39, 2.27], "O52": [6.47, 2.24, 9.73], "O53": [3.35, 10.74, 10.07], "O55": [10.46, 4.48, 8.34], "O56": [3.12, 3.79, 6.54], "O57": [3.91, 1.4, 1.73], "O58": [3.9, 2.11, 4.5], "O61": [2.37, 1.1, 6.23], "O63": [4.77, 1.84, 7.39], "O67": [2.21, 4.31, 4.24], "O68": [7.0, 5.9, 9.98], "O69": [0.22, 7.58, 2.86], "O70": [9.04, 9.3, 6.54], "O71": [7.26, 0.1, 8.7], "O72": [9.41, -0.64, 9.49], "O74": [3.73, 5.96, 0.25], "O75": [8.15, 1.54, 6.75], "O76": [1.9, 3.45, 8.62], "O77": [9.62, 9.14, 1.23], "O79": [0.91, 10.68, 7.78], "O80": [8.41, 6.58, 7.65], "O83": [5.85, 3.98, 5.49], "O85": [6.04, 6.32, 2.05], "O87": [4.57, 9.49, 5.23], "O88": [7.22, 8.59, 1.94], "O89": [7.21, 5.9, 4.21], "O90": [7.95, 8.12, 9.91], "Zr94": [4.04, 10.22, 1.59], "Zr95": [7.3, 10.57, 6.72], "Zr97": [4.13, 4.99, 5.3], "Zr98": [0.82, 9.13, 1.66], "Zr99": [0.18, 9.47, 6.33], "Zr105": [4.69, 8.31, 6.92], "Zr106": [7.4, 2.8, 5.23], "Zr107": [8.24, 2.49, 1.88], "Zr108": [3.98, 6.24, 2.17], "Zr109": [5.76, 8.69, 3.73], "Zr110": [1.27, 6.42, 4.38], "C111": [6.86, 6.92, 4.97]}}, {"charge": "0", "unpaired_electrons": 0, "carriers": "on or beside the defect", "formation_energy_in_r2scan_ev": 4.97, "bonds_of_the_added_C": "O at 1.39, O at 1.43, Al at 1.97, Zr at 2.26, Zr at 2.90 Å", "other_minima": [{"uncorrected_energy_over_this_in_hse06_ev": 0.22, "unpaired_electrons": 0}, {"uncorrected_energy_over_this_in_hse06_ev": 0.36, "unpaired_electrons": 2}, {"uncorrected_energy_over_this_in_hse06_ev": 0.68, "unpaired_electrons": 2}], "unpaired_electrons_tried_in_either_method": [0, 2], "starts": {"HSE06": 5, "r²SCAN": 40}, "largest_force_ev_per_angstrom": 0.011, "relaxed_positions_of_atoms_that_moved_over_0.15_angstrom": {"Al1": [4.66, 2.48, 2.97], "Al2": [7.34, 6.97, 0.99], "Al3": [8.94, 4.87, 7.59], "Al4": [7.0, 7.17, 8.68], "Al5": [1.97, 6.55, 0.18], "Al6": [8.25, 7.64, 6.2], "Al7": [2.25, 2.68, 5.18], "Al11": [2.47, 9.34, 9.48], "Al12": [6.61, 4.83, 2.76], "Al14": [1.09, 4.27, 7.27], "Al16": [10.99, 0.19, 9.35], "Al18": [8.98, 5.31, 4.41], "Al19": [7.0, 0.41, 3.54], "O21": [10.46, 9.89, 3.5], "O23": [7.86, 0.46, 1.82], "O24": [5.58, 7.05, 5.16], "O27": [4.8, 4.37, 3.03], "O28": [5.16, 10.38, 7.48], "O29": [9.49, 7.09, 4.92], "O30": [0.23, 8.02, 7.86], "O34": [4.32, 8.32, 2.34], "O35": [5.45, 10.61, 3.0], "O38": [1.8, 5.85, 1.92], "O39": [0.79, 9.63, 10.02], "O40": [10.62, 4.54, 0.99], "O41": [3.25, 6.55, 4.1], "O42": [6.32, 0.77, 5.32], "O43": [9.2, 2.4, 10.48], "O45": [0.18, 7.09, 0.26], "O47": [2.49, 8.27, 0.5], "O48": [7.6, 9.79, 4.24], "O49": [6.83, 8.47, 7.18], "O50": [2.11, 10.4, 2.26], "O52": [6.48, 2.24, 9.76], "O53": [3.36, 10.73, 10.08], "O55": [10.47, 4.49, 8.36], "O56": [3.15, 3.81, 6.54], "O57": [3.91, 1.44, 1.74], "O58": [3.91, 2.12, 4.5], "O61": [2.37, 1.11, 6.24], "O63": [4.77, 1.84, 7.41], "O67": [2.21, 4.32, 4.24], "O68": [6.99, 5.91, 9.98], "O69": [0.22, 7.56, 2.86], "O70": [9.03, 9.28, 6.53], "O71": [7.26, 0.1, 8.7], "O72": [9.42, -0.63, 9.5], "O74": [3.73, 5.96, 0.26], "O75": [8.16, 1.53, 6.76], "O76": [1.91, 3.46, 8.63], "O77": [9.62, 9.16, 1.25], "O79": [0.89, 10.67, 7.76], "O80": [8.42, 6.57, 7.67], "O83": [5.86, 3.98, 5.53], "O84": [10.67, 0.4, 5.71], "O85": [6.02, 6.37, 2.05], "O86": [2.9, 8.66, 7.93], "O87": [4.55, 9.53, 5.24], "O88": [7.21, 8.62, 1.91], "O89": [7.27, 5.87, 4.19], "O90": [7.96, 8.13, 9.9], "Zr94": [4.04, 10.24, 1.62], "Zr95": [7.3, 10.57, 6.71], "Zr97": [4.17, 5.02, 5.31], "Zr99": [0.16, 9.47, 6.3], "Zr105": [4.72, 8.3, 6.88], "Zr107": [8.24, 2.51, 1.89], "Zr108": [3.98, 6.27, 2.18], "Zr109": [5.77, 8.65, 3.72], "Zr110": [1.25, 6.41, 4.39], "C111": [6.97, 7.07, 4.82]}}, {"charge": "−1", "unpaired_electrons": 1, "carriers": "on or beside the defect", "formation_energy_in_r2scan_ev": 7.5, "correction_included_in_hse06_ev": 0.01, "bonds_of_the_added_C": "O at 1.34, Al at 2.10, Zr at 2.36, Zr at 2.37, Zr at 2.49 Å", "atoms_with_most_spin": [{"atom": "C111", "spin": 0.54}, {"atom": "O24", "spin": 0.19, "from_the_added_atom_angstrom": 1.3, "bonds": "C at 1.34, Zr at 2.24, Zr at 2.26, Zr at 2.57 Å"}], "other_minima": [{"uncorrected_energy_over_this_in_hse06_ev": 0.91, "unpaired_electrons": 1, "carriers": "some trapped elsewhere in the film"}], "unpaired_electrons_tried_in_either_method": [1, 3], "starts": {"HSE06": 3, "r²SCAN": 26}, "largest_force_ev_per_angstrom": 0.031, "relaxed_positions_of_atoms_that_moved_over_0.15_angstrom": {"Al2": [7.32, 6.85, 0.94], "Al4": [7.01, 7.16, 8.63], "Al6": [7.89, 7.64, 6.04], "Al12": [6.42, 4.36, 2.46], "Al14": [1.03, 4.23, 7.11], "Al15": [6.54, 4.08, 9.62], "O24": [5.76, 6.46, 4.24], "O27": [4.67, 4.11, 2.8], "O29": [9.1, 9.02, 6.06], "O33": [1.22, 8.16, 5.51], "O34": [4.35, 8.19, 2.34], "O36": [7.69, 3.84, 8.21], "O41": [3.31, 6.54, 4.28], "O43": [9.23, 3.03, 10.23], "O46": [8.86, 6.61, 1.8], "O49": [6.86, 8.67, 7.22], "O52": [6.53, 2.16, 9.65], "O56": [3.2, 3.81, 6.42], "O63": [4.84, 1.87, 7.35], "O64": [7.85, 4.16, 3.46], "O65": [10.57, 5.23, 3.52], "O67": [2.09, 4.3, 4.11], "O68": [7.09, 5.83, 9.86], "O70": [9.62, 9.93, 8.44], "O72": [9.06, 0.63, 10.33], "O80": [8.26, 6.54, 7.45], "O82": [6.95, 3.68, 0.98], "O83": [5.91, 3.97, 5.55], "O85": [6.11, 5.99, 1.88], "O89": [8.62, 6.97, 4.52], "O90": [7.9, 8.12, 9.85], "Zr95": [7.73, 10.55, 6.61], "Zr96": [8.33, 1.9, 8.67], "Zr106": [7.38, 2.78, 5.18], "Zr107": [8.35, 2.21, 1.43], "Zr108": [4.09, 6.13, 2.32], "Zr109": [5.65, 8.68, 3.81], "C111": [5.98, 7.0, 5.45]}}, {"charge": "−2", "unpaired_electrons": 0, "carriers": "on or beside the defect", "lowest_of_the_charges_tried_at_fermi_levels": "above 3.24 eV and below 4.05 eV", "formation_energy_in_r2scan_ev": 9.72, "correction_included_in_hse06_ev": 0.23, "bonds_of_the_added_C": "O at 1.45, Al at 2.01, Zr at 2.25, Zr at 2.29, Zr at 2.37 Å", "unpaired_electrons_tried_in_either_method": [0, 2], "starts": {"HSE06": 2, "r²SCAN": 36}, "largest_force_ev_per_angstrom": 0.017, "relaxed_positions_of_atoms_that_moved_over_0.15_angstrom": {"Al2": [7.32, 6.86, 0.91], "Al4": [7.01, 7.16, 8.62], "Al12": [6.44, 4.41, 2.47], "Al14": [1.07, 4.24, 7.12], "Al15": [6.55, 4.07, 9.63], "O24": [5.81, 6.44, 4.21], "O27": [4.7, 4.12, 2.82], "O29": [9.08, 9.01, 6.06], "O33": [1.17, 8.18, 5.45], "O34": [4.3, 8.19, 2.36], "O36": [7.71, 3.83, 8.22], "O41": [3.32, 6.54, 4.31], "O43": [9.23, 3.02, 10.25], "O46": [8.84, 6.6, 1.79], "O49": [6.88, 8.65, 7.27], "O52": [6.54, 2.15, 9.68], "O56": [3.22, 3.86, 6.42], "O63": [4.86, 1.88, 7.36], "O64": [7.86, 4.13, 3.46], "O65": [10.56, 5.22, 3.51], "O67": [2.07, 4.3, 4.1], "O68": [7.1, 5.82, 9.85], "O70": [9.62, 9.93, 8.43], "O72": [9.06, 0.62, 10.34], "O80": [8.31, 6.54, 7.48], "O82": [6.95, 3.69, 0.99], "O83": [5.93, 3.94, 5.58], "O85": [6.1, 6.01, 1.84], "O88": [7.11, 8.47, 1.86], "O89": [8.66, 6.94, 4.52], "O90": [7.91, 8.11, 9.84], "Zr95": [7.7, 10.51, 6.63], "Zr96": [8.33, 1.88, 8.69], "Zr97": [4.49, 5.33, 5.57], "Zr107": [8.33, 2.2, 1.44], "Zr108": [4.1, 6.14, 2.36], "Zr109": [5.53, 8.63, 3.91], "C111": [5.97, 7.08, 5.49]}}, {"charge": "−3", "unpaired_electrons": 1, "carriers": "on or beside the defect", "formation_energy_in_r2scan_ev": 13.54, "correction_included_in_hse06_ev": 0.73, "bonds_of_the_added_C": "Al at 1.88, Zr at 2.17, Zr at 2.29, Zr at 2.30 Å", "atoms_with_most_spin": [{"atom": "C111", "spin": 0.7}], "unpaired_electrons_tried_in_either_method": [1], "starts": {"HSE06": 2, "r²SCAN": 45}, "largest_force_ev_per_angstrom": 0.021, "relaxed_positions_of_atoms_that_moved_over_0.15_angstrom": {"Al1": [4.62, 1.81, 2.93], "Al2": [7.12, 6.49, 1.53], "Al4": [7.07, 6.86, 8.86], "Al6": [7.31, 7.11, 5.91], "Al7": [2.51, 2.94, 4.97], "Al9": [3.61, 3.02, 7.86], "Al10": [1.0, 1.39, 6.99], "Al12": [6.32, 4.04, 3.1], "Al15": [7.28, 3.88, 10.15], "Al17": [2.63, 1.72, 0.23], "Al20": [4.06, 6.01, 9.13], "O21": [10.18, 10.1, 3.02], "O24": [7.08, 5.88, 7.19], "O27": [4.6, 3.63, 2.64], "O28": [4.79, 10.39, 7.72], "O29": [9.39, 9.34, 5.51], "O31": [10.31, 2.25, 2.3], "O32": [8.74, 1.31, 4.1], "O34": [4.24, 8.39, 2.23], "O35": [5.15, 10.82, 3.05], "O36": [7.74, 3.74, 8.41], "O40": [10.67, 4.62, 1.0], "O41": [3.4, 6.69, 4.0], "O43": [9.03, 2.99, 10.41], "O44": [3.56, 6.59, 6.89], "O46": [8.79, 6.44, 2.12], "O49": [6.95, 8.57, 6.89], "O50": [1.87, 10.38, 2.3], "O52": [6.67, 2.09, 9.99], "O55": [10.39, 4.43, 8.23], "O56": [3.47, 3.87, 6.2], "O58": [3.87, 1.81, 4.51], "O59": [6.45, 2.07, 3.28], "O60": [8.9, 4.31, 5.94], "O61": [2.79, 1.48, 6.88], "O62": [0.91, 2.94, 5.97], "O63": [5.24, 1.98, 7.39], "O64": [8.19, 3.84, 3.57], "O66": [1.99, 3.34, 0.82], "O67": [2.34, 4.41, 3.84], "O68": [7.0, 5.73, 10.3], "O70": [9.5, 9.8, 8.0], "O73": [4.65, 4.57, 8.33], "O74": [3.8, 6.03, 0.48], "O75": [8.43, 1.43, 6.75], "O77": [9.29, 8.96, 1.06], "O80": [8.9, 6.52, 8.54], "O82": [7.06, 3.76, 1.46], "O83": [6.12, 4.04, 5.01], "O84": [11.28, 0.33, 5.68], "O85": [5.93, 5.78, 2.64], "O87": [4.34, 9.65, 5.33], "O88": [6.98, 8.2, 2.12], "O89": [8.59, 6.82, 4.74], "O90": [7.7, 8.33, 9.67], "Zr92": [10.75, 0.82, 3.8], "Zr93": [4.48, 0.62, 6.07], "Zr94": [3.74, 10.12, 1.42], "Zr95": [7.94, 10.3, 6.56], "Zr96": [8.34, 1.73, 8.75], "Zr97": [5.02, 5.2, 6.38], "Zr98": [0.53, 9.17, 1.55], "Zr100": [9.81, 8.11, 9.4], "Zr106": [7.61, 2.59, 5.29], "Zr107": [8.35, 2.24, 1.91], "Zr108": [3.82, 5.48, 2.44], "Zr109": [5.36, 8.67, 3.77], "C111": [5.54, 7.15, 5.3]}}, {"charge": "−4", "unpaired_electrons": 0, "carriers": "on or beside the defect", "lowest_of_the_charges_tried_at_fermi_levels": "above 4.05 eV", "formation_energy_in_r2scan_ev": 16.0, "correction_included_in_hse06_ev": 1.19, "bonds_of_the_added_C": "Al at 1.87, Zr at 2.13, Zr at 2.15, Zr at 2.27 Å", "other_minima": [{"uncorrected_energy_over_this_in_hse06_ev": 0.22, "unpaired_electrons": 0}], "unpaired_electrons_tried_in_either_method": [0], "starts": {"HSE06": 2, "r²SCAN": 41}, "largest_force_ev_per_angstrom": 0.045, "relaxed_positions_of_atoms_that_moved_over_0.15_angstrom": {"Al3": [8.76, 4.96, 7.68], "Al4": [7.09, 6.96, 8.83], "Al6": [7.27, 7.18, 5.91], "Al7": [2.52, 2.98, 5.06], "Al9": [3.59, 2.9, 7.83], "Al10": [0.98, 1.41, 7.0], "Al20": [4.09, 6.07, 9.06], "O21": [10.29, 10.19, 3.04], "O24": [7.13, 5.92, 7.2], "O26": [1.51, 2.1, 3.66], "O29": [9.43, 9.34, 5.44], "O30": [0.35, 7.89, 7.93], "O32": [8.71, 1.39, 4.12], "O35": [5.17, 10.59, 3.0], "O36": [7.73, 3.8, 8.52], "O38": [1.74, 5.96, 1.95], "O40": [10.68, 4.62, 0.99], "O41": [3.18, 6.97, 3.93], "O43": [9.22, 2.71, 10.46], "O44": [3.66, 6.46, 7.13], "O49": [7.04, 8.61, 6.96], "O55": [10.38, 4.4, 8.26], "O56": [3.53, 3.9, 6.32], "O61": [2.76, 1.49, 6.75], "O63": [5.19, 1.96, 7.34], "O67": [2.29, 4.49, 3.99], "O70": [9.53, 9.82, 7.93], "O72": [9.15, 0.25, 10.08], "O73": [4.99, 4.55, 8.69], "O74": [3.79, 6.09, 0.44], "O75": [8.36, 1.51, 6.76], "O80": [8.94, 6.55, 8.56], "O83": [6.1, 4.05, 4.95], "O84": [11.23, 0.36, 5.71], "O89": [8.56, 6.86, 4.74], "O90": [7.77, 8.37, 9.7], "Zr92": [10.71, 0.94, 3.84], "Zr95": [7.97, 10.33, 6.55], "Zr97": [5.16, 5.21, 6.37], "Zr100": [9.84, 8.13, 9.42], "Zr106": [7.57, 2.61, 5.26], "Zr108": [3.9, 5.87, 2.42], "C111": [5.5, 7.05, 5.33]}}]}